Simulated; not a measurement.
{"formula": "BaZr2N3", "space_group": "Immm", "property": "electric field gradients and quadrupole couplings", "method": {"name": "r²SCAN", "program": "dft", "known_error": "In our tests on 74 crystals, 83 quadrupole couplings of various elements lay typically 10% from the measured ones, and within 25% four times in five, though small ones can be far off."}, "notes": ["The gradients are for atoms at rest. Vzz is the tensor's principal value of largest size. A coupling is the size of eQVzz/h, for the isotope's tabulated quadrupole moment Q (Stone, IAEA, INDC(NDS)-0833, 2021). A site's number counts its element's sites in the structure's order."], "caution": "Some of these results are doubtful; see the notes after them.", "values": {"sites": {"Ba": {"Vzz_1e21_V_per_m2": 12.5, "asymmetry": 0.39, "isotope": "137Ba", "quadrupole_coupling_size_MHz": 71.4, "highest_NQR_line_MHz": 36.6}, "Zr": {"Vzz_1e21_V_per_m2": 2.39, "asymmetry": 0.78, "isotope": "91Zr", "quadrupole_coupling_size_MHz": 10.2, "highest_NQR_line_MHz": 2.79}, "N1": {"Vzz_1e21_V_per_m2": -2.24, "asymmetry": 0.15, "Vzz_axis": "along c (towards a neighbouring Zr)", "isotope": "14N", "quadrupole_coupling_size_MHz": 1.11, "highest_NQR_line_MHz": 0.87}, "N2": {"Vzz_1e21_V_per_m2": 1.06, "asymmetry": 0.23, "Vzz_axis": "along c", "isotope": "14N", "quadrupole_coupling_size_MHz": 0.526, "highest_NQR_line_MHz": 0.425}}}, "structure": {"cell": {"a": 3.746, "b": 4.507, "c": 11.252}, "sites": [["Ba", "2a", 0, 0, 0], ["Zr", "4i", 0, 0, 0.3135], ["N", "2c", 0.5, 0.5, 0], ["N", "4j", 0.5, 0, 0.2131]], "relaxed_in": "r²SCAN", "starting_structure": "a calculated one from the Alexandria database"}, "ground_state": {"method": "r²SCAN", "program": "dft", "energy_above_hull_meV_per_atom": 46, "magnetic_order": "none"}, "notes_on_the_results": {"notes": ["By Löwdin's projections, N1's p orbital along the axis of Vzz holds 1.40 electrons, and the two across it 1.39 each on average; N2's p orbital along the axis of Vzz holds 1.40 electrons, and the two across it 1.42 each on average. These counts move charge from anions to cations, so they compare only between sites with like neighbours, and to about 0.03 electron. In our tests an imbalance of under 0.2 electron followed the gradient poorly.", "At Ba and Zr, a coarser mesh of k-points may change the gradient by up to a quarter, or by 0.04 × 10²¹ V/m² where it is small."]}, "run_times": {"this_property": ["r²SCAN single point with electric field gradients (6 atoms, 4,320 k-points): 14 s on 16 vCPUs (AMD EPYC).", "r²SCAN single point with electric field gradients (6 atoms, 1,920 k-points): 18 s on 4 vCPUs (AMD EPYC).", "r²SCAN single point (6 atoms, 1,125 k-points): 20 s on 4 vCPUs (AMD EPYC).", "Together these used 6.3 vCPU-minutes."]}}